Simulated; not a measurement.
{"formula": "DyAgSe2", "space_group": "P2_12_12_1", "property": "electric field gradients and quadrupole couplings", "method": {"name": "r²SCAN", "program": "our DFT code", "known_error": "In our tests on 74 crystals, 83 quadrupole couplings of various elements lay typically 10% from the measured ones, and within 25% four times in five, though small ones can be far off."}, "notes": ["The gradients are for atoms at rest. Vzz is the tensor's principal value of largest size. A site's number counts its element's sites in the structure's order.", "The remaining notes are on the crystal's structure and ground state.", "A real form can lie above another if it is made at high pressure or temperature. DFT can also misrank two forms, as r²SCAN puts rutile above anatase, and hcp Co above bcc.", "Dy is calculated as trivalent, with its 4f electrons held in the core, so their moment and levels are left out. Its PAW file is pslibrary's, regenerated with an added f projector that was set by agreement with VASP.", "r²SCAN puts Cu's and Ag's filled d levels too high, so such a compound's gap is typically 0.6 to 1.1 eV too narrow, and can close."], "caution": "Some of these results are doubtful; see the notes after them.", "values": {"sites": {"Ag": {"Vzz_1e21_V_per_m2": 6.46, "asymmetry": 0.15, "Vzz_axis": "at 67° to its shortest bond (to Se)"}, "Dy": {"Vzz_1e21_V_per_m2": null}, "Se1": {"Vzz_1e21_V_per_m2": 9.65, "asymmetry": 0.56}, "Se2": {"Vzz_1e21_V_per_m2": -6.87, "asymmetry": 0.26}}}, "structure": {"cell": {"a": 4.233, "b": 6.807, "c": 13.758}, "sites": [["Ag", "4a", 0.0056, 0.2061, 0.3739], ["Dy", "4a", 0.2268, 0.7058, 0.3724], ["Se", "4a", 0.2276, 0.5893, 0.7261], ["Se", "4a", 0.2328, 0.9906, 0.526]], "relaxed_in": "r²SCAN", "starting_structure": "a calculated one from the Materials Project"}, "ground_state": {"method": "r²SCAN", "program": "our DFT code", "energy_above_hull_meV_per_atom": 10, "magnetic_order_without_4f_moments": "none"}, "notes_on_the_results": {"notes": ["In 10²¹ V/m², Vzz comes out as −1.93 (asymmetry 0.88) at Dy. That isn't given as a value, since the 4f electrons are frozen as a round shell, which leaves out their own gradient.", "By Löwdin's projections, Ag's d orbitals hold 9.89 electrons, and dxy + dx²−y² − (dxz + dyz)/2 − dz² is −0.02, with z along the axis of Vzz. These counts move charge from anions to cations, so they compare only between sites with like neighbours, and to about 0.03 electron. A positive imbalance makes Vzz more positive, but uneven p orbitals, which aren't counted, often outweigh it.", "Where the asymmetry is near 1, Vzz's sign and axis say little.", "The remaining notes are on the crystal's structure and ground state.", "The crystal lies 10 meV per atom above another structure of this formula, one built by analogy with a form of DyAgTe₂, in space group P-42_1m."]}, "run_times": {"this_property": ["Our DFT code, r²SCAN single point with electric field gradients (16 atoms, 96 k-points): 53 s on 4 vCPUs (AMD EPYC).", "Our DFT code, r²SCAN single point (16 atoms, 96 k-points): 69 s on 4 vCPUs (AMD EPYC).", "Together these used 8.1 vCPU-minutes."]}}